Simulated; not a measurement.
{"formula": "Ca3Cu2In3", "space_group": "C2/m", "property": "plasma frequency and Fermi velocity", "method": {"name": "r²SCAN", "program": "The DFT code and BoltzTraP2 26.3.1", "known_error": "In our tests on 28 metals, its plasma frequencies missed the measured ones by 13% in the median and were mostly too high, most of all in the magnets Fe and FeSn, at 1.7 and 2.6 times the measured."}, "notes": ["BoltzTraP2 interpolated the bands from 2240 irreducible k-points. The sums over the Fermi surface are at 300 K, without spin–orbit coupling. The plasma frequency is Drude's, unscreened. All electrons are taken to have one mean free path λ, which isn't calculated. Correlations that make electrons heavier are left out."], "structure": {"cell": {"a": 17.363, "b": 4.342, "c": 5.29, "beta": 100.6}, "sites": [["Ca", "2a", 0, 0, 0], ["Ca", "4i", 0.1572, 0, 0.5778], ["Cu", "4i", 0.227, 0, 0.0995], ["In", "2d", 0, 0.5, 0.5], ["In", "4i", 0.3587, 0, 0.9165]], "relaxed_in": "r²SCAN", "starting_structure": "a calculated one from the Alexandria database"}, "values": {"plasma_frequency_eV": 4.65, "rms_fermi_velocity_1e5_m_per_s": 6.42, "resistivity_times_mean_free_path_1e-16_ohm_m2": 15.6, "lowest_plasma_frequency_eV": 3.68, "highest_plasma_frequency_eV": 5.34, "resistivity_times_mean_free_path_along_best_axis_1e-16_ohm_m2": 11.8, "resistivity_times_mean_free_path_along_worst_axis_1e-16_ohm_m2": 22.7}, "ground_state": {"method": "r²SCAN", "program": "dft", "energy_above_hull_meV_per_atom": 56, "magnetic_order": "none"}, "notes_on_the_results": {"notes": ["The plasma frequency is 5.34 eV along b, 4.78 at 2° from a and 3.68 at 2° from the normal to the ab plane, with a root mean square of 4.65. On their own k-mesh, these sums have 0.49 states per eV and atom at the Fermi level.", "The resistivity times λ is 11.8 × 10⁻¹⁶ Ω m² along b, 15.8 at 4° from a and 22.7 at 4° from the normal to the ab plane, with a harmonic mean of 15.6."]}, "run_times": {"this_property": ["r²SCAN single point with band energies, 8 runs (8 atoms, 243 k-points): from 11 s (bands at 112 k-points) to 28 s (bands at 1,120 k-points) on 16 vCPUs (AMD EPYC), summing to 2.2 min.", "BoltzTraP2, band interpolation and Boltzmann transport, 4 runs (8 atoms, 6 bands): from 5 s (112 irreducible k-points) to 26 s (2,240 irreducible k-points) on 4 vCPUs (AMD EPYC), summing to 47 s.", "Together these used 39 vCPU-minutes."]}}